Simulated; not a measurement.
{"formula": "CaIn2SnBr6", "space_group": "R3", "property": "refractive index and optical absorption", "method": {"name": "r²SCAN+rVV10 by independent particles, moved to HSE06's gap, without excitons, local fields, phonons or spin–orbit coupling", "program": "dft", "known_error": "In our tests on 54 crystals with direct gaps over 1.2 eV, it missed the refractive index measured below the gap by 3% on average, while Abbe numbers were about a quarter too high, and absorption near the edge was often only half the measured."}, "notes": ["The onsets share the error of HSE06's gap. In our tests on 31 oxides and halides of Zn, Cd, Ga, In, Ge, Sn or Sb, HSE06's gap was nearly always narrower than the measured one, by 0.55 eV on average.", "Coordinates of k are in the reciprocal axes of the conventional cell.", "The remaining notes are on the crystal's structure and ground state.", "The gap of a halide in r²SCAN+rVV10 is typically 25 to 35% too narrow, by our tests."], "structure": {"cell": {"a": 7.993, "c": 18.933}, "sites": [["Ca", "3a", 0, 0, 0], ["In", "3a", 0, 0, 0.2225], ["In", "3a", 0, 0, 0.7217], ["Sn", "3a", 0, 0, 0.4995], ["Br", "9b", 0.0137, 0.5991, 0.2609], ["Br", "9b", 0.0304, 0.4143, 0.7621]], "relaxed_in": "r²SCAN+rVV10", "starting_structure": "a calculated one from the Alexandria database"}, "values": {"refractive_index_at_long_wavelengths": 2.11, "electronic_permittivity": 4.46, "refractive_index_at_589_nm": 2.22, "refractive_index_at_589_nm_by_polarisation": {"across c": 2.24, "along c": 2.19}, "birefringence_at_long_wavelengths": 0.05, "birefringence_at_589_nm": 0.055, "abbe_number": 13, "onset_of_direct_absorption_at_1_per_μm_eV": 3.65, "onset_above_band_gap_eV": 0.18, "onset_of_direct_absorption_at_10_per_μm_eV": 3.95, "direct_absorption_at_589_nm_per_μm": 0, "efficiency_of_an_ideal_solar_cell_0.5_μm_thick_by_direct_absorption_percent": 0.9}, "ground_state": {"method": "r²SCAN+rVV10", "program": "dft", "energy_above_hull_meV_per_atom": 60, "magnetic_order": "none"}, "notes_on_the_results": {"notes": ["Every transition is moved up by 0.48 eV, which makes the least direct gap 3.46 eV, as in HSE06. That is also its band gap.", "The transition across r²SCAN+rVV10's least direct gap, at the zone-boundary point k = (0, 0, 1.5), is weak: its Kane energy 2|p|²/m is 0.39 eV, as a mean over polarisations (0.00 across c and 1.2 along c). The first transition at that point whose mean Kane energy is 1 eV or more lies 0.53 eV higher.", "Some polarisation reaches 1 per μm at 3.50 eV, and at 3.72 eV all of them do, a spread of 0.22 eV. By axis, it is first reached at 3.72 eV across c and 3.50 eV along c.", "Up to 10 eV, the mean ε₂, smoothed by 0.1 eV, has peaks of 5.2 at 4.3 eV, 9.2 at 5.5 eV and 2.1 at 8.6 eV."]}, "run_times": {"this_property": ["HSE06 single point with band energies (10 atoms, 3×3×3 k-mesh, bands at 3 k-points): 30 s on 16 vCPUs (Intel Xeon).", "r²SCAN+rVV10 single point with independent-particle optics (10 atoms, 4×4×4 k-mesh, 111 bands, k·p interpolation between the k-points): 80 s on 4 vCPUs (Intel Xeon).", "r²SCAN+rVV10 single point with independent-particle optics (10 atoms, 4×4×4 k-mesh, 1 k-point for the optics, 30 empty bands): 49 s on 4 vCPUs (Intel Xeon).", "Together these used 17 vCPU-minutes."]}}